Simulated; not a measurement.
{"property": "core-level binding energies and their shifts (XPS)", "surface": "amorphous HfO₂ with 6.7 OH per nm²", "species": "H2O (water), adsorbed whole. Its O is bonded to 1 Hf of the surface. It donates 1 hydrogen bond.", "structure_from": "r²SCAN+rVV10 in our DFT code relaxed it, after a search with a learned potential. It's the lowest structure found in which the adsorbate stays whole, and its reactions, which may lead lower, weren't searched for. In that functional it lies at -0.96 eV from the clean slab and the free adsorbate.", "series": ["Core levels after adsorption of the hydrides of C, N, O and F on amorphous HfO₂ with 6.7 OH per nm², changing the element", "Core levels after adsorption of the hydrides of group 16 on amorphous HfO₂ with 6.7 OH per nm², changing the element", "Core levels after adsorption of water and the alcohols, ROH, on amorphous HfO₂ with 6.7 OH per nm², changing the group R", "Core levels after adsorption of OHx on amorphous HfO₂ with 6.7 OH per nm², changing the number of H", "Core levels after adsorption of oxidants on amorphous HfO₂ with 6.7 OH per nm², changing the oxidant", "Core levels after adsorption of H2O on hydroxylated amorphous oxides, changing the oxide", "Core levels after adsorption of H2O on hydroxylated HfO₂, changing its form and face", "Core levels after adsorption of H2O on amorphous HfO₂, changing how the surface is ended"], "slab": "The slab was cut from a glass that the learned potential PET-MAD-S 1.6 quenched from the melt, and that r²SCAN+rVV10 relaxed to zero stress. Its lower part is held, and carries three split water molecules. That potential placed the water, and annealed the slab, and r²SCAN+rVV10 then chose among several forms. Here its cell has 64 O, 28 Hf and 16 H in all, on 1.19 nm², which makes 0.84 of the added species per nm². This is one patch of 1.2 nm² of one glass, whose sites differ from each other and from other patches'.", "definition": "A binding energy is the energy that takes one electron out of that atom's core shell, with the other electrons relaxed and the nuclei held, as in the main line of an X-ray photoelectron spectrum (XPS). It counts from the clean face's vacuum level, with the substrate's own lines held where they are on the clean face, as spectra are aligned in practice. A measured spectrum counts from the sample's Fermi level, and so lies several eV lower, so it's the distances between the lines here, the substrate's included, that compare with one. A shift is this line less the other, so that a positive one is a higher binding energy. Its initial-state part is the change in the depth of the shell's Kohn–Sham level without a hole, and its final-state part is the rest, which is negative where the hole is better screened. Satellites, multiplets and vibrations are left out.", "method": "Plane-wave PAW DFT in VASP 6.6.1, in r²SCAN, HSE06 and PBEsol, all on that one structure, with a cutoff of 450 eV, real-space projectors, Gaussian smearing of 0.05 eV, the Γ point, and the Coulomb kernel cut off across the vacuum. The PAW files are O, Hf_sv_GW and H. Each energy is the difference of two self-consistent total energies, with and without the hole (ΔSCF). The hole is spherical and has no spin, and the rest of the core is frozen. The runs have no spin. The electron leaves the slab. Our own classical correction turns the thin slab, with a hole in every cell, into a thick solid with one hole. It treats the hole as a charge in a layered dielectric (after Komsa and Pasquarello, Phys. Rev. Lett. 110, 095505, 2013), whose permittivity is the slab's own answer to a field in r²SCAN. With a hole the bands' fillings are held, with few or no empty bands, so VASP's warnings of too few bands and of their order are expected. The energy is minimised until a step gains under 3 meV, or for at most 16 steps (twice, if those still gain over 30), in PBEsol from the ground state's orbitals, and then in each other functional from the last one's. That aims at the state which grows out of the ground state, though where the hole pulls an empty level down, electrons can drift into it. Charges are Bader's, from critic2, and count the hole's own. They're only a rough guide to a shift, since a hole makes its atom's basin swell, and the border between two atoms of one element moves easily. So a species' gain of Bader electrons overstates what the hole draws from the slab, most of all where its atom is bonded to the surface. A bond here is a distance within about 0.4 Å of the sum of two covalent radii.", "scale": "The calculation gives only differences, so each functional is made to match one measured line of each element, which no shift depends on: O 1s at 539.9 eV in H2O gas (as given by Ozaki et al., 2016); Hf 4f7/2 at 14.2 eV from the Fermi level in hafnium (as given by the X-Ray Data Booklet), with HSE06 made to match r²SCAN on HfCl4 gas instead. ", "known_errors": "Our lab check was on OH, water and small molecules on oxides, half of them on TiO₂. r²SCAN missed 14 measured shifts between two lines of one element in one sample by 0.30 eV on average, or 11% of their mean size (HSE06 by 0.31 eV and PBEsol by 0.29 eV), and by 1.1 at most, and had the right sign in 14 of the 14 of 0.2 eV or more. It missed 4 distances between lines of unlike elements by 0.34 eV on average, or 0.16% (HSE06 by 0.26 eV and PBEsol by 0.53 eV), and by 0.5 at most. That met our own marks. It had no case like this one, with such a species on this sort of substrate, so these values' errors may be larger. A transition metal's own line in a compound is less sure: r²SCAN missed 6 measured shifts of Ti, Cr, Fe and Co between gases by 0.45 eV on average, or 18% (HSE06 by 0.30 eV). The scale of Hf is set in a metallic crystal, and carries over to other materials less well. On such scales r²SCAN's binding energies of gases were off from measurements by -0.1 to +0.1 eV for Sn, -1.2 to -0.3 eV for Ti, -1.1 to -0.3 eV for Cr, +0.3 to +0.4 eV for Fe and +0.2 to +0.9 eV for Co (at most 0.3%), and no other element was tested. A distance between such a line and another element's has that error too, and shifts between like compounds should be surer. On the molecules by which we chose the PAW files, r²SCAN's shifts differed on average from those of all-electron PySCF, whose whole core relaxes, by 0.03 eV for O (2%; 8 molecules; 0.05 eV in the final-state part alone) and 0.04 eV for Hf (2%; 3 molecules; 0.25 eV in the final-state part alone). In tests on a few insulators and semiconductors, a line moved by 0.03 eV on average and 0.16 at most with the holes twice as far apart, at the same coverage (21 holes, in PBEsol); by 0.03 eV on average and 0.10 at most with a thicker slab (9 holes, in PBEsol); by 0.01 eV on average and 0.08 at most with a finer k-mesh (15 holes, in PBEsol); by 0.03 eV on average and 0.13 at most with a cutoff of 600 eV and exact projectors (9 holes, in r²SCAN). Between our thin slabs of one compound, the distance of the substrate's own lines from each other varies by up to about 0.4 eV (0.7 in SrTiO₃). No shift of a surface species from a free molecule was checked against measurements, and such a one also has the error of the face's vacuum level. The lines are for this coverage, and include the field of the species in the other cells. In three PBEsol tests outside metals, a quarter of the coverage moved a line by 0.14 to 0.37 eV, or 14 to 27% of the species' change to the vacuum level. A line also depends on its structure: bonds 0.02 Å shorter moved one molecule's Hf 4f by 0.22 eV.", "substrate": {"about": "Its own lines are of a hole on one atom near the clean slab's middle, which is only 6 Å under its outermost atoms, moved by their initial-state shifts to the mean of that element's atoms there.", "binding_energy_eV": {"Hf 4f7/2": {"r²SCAN": 20.53, "HSE06": 20.5, "PBEsol": 20.19}, "O 1s": {"r²SCAN": 534.35, "HSE06": 534.35, "PBEsol": 534.51}}, "standard_deviation_of_those_atoms'_levels_in_r²SCAN_eV": {"Hf": 0.2, "O": 0.3}, "electronic_permittivity_in_the_slab's_middle_in_r²SCAN": 4.3, "change_of_the_vacuum_level_from_the_clean_face's_in_r²SCAN_eV": -0.32}, "lines": [{"line": "O 1s", "atom": "O1", "which_is": "O in H2O, bonded to 2 H, and to Hf of the surface", "atoms_like_it_with_itself": 1, "bond_lengths_ang": {"H": [0.97, 1.0], "surface Hf": [2.33]}, "hydrogen_bonds": ["donated to O, 1.71 Å from the H"], "height_over_the_clean_face's_outermost_heavy_atom_ang": -1.0, "binding_energy_eV": {"r²SCAN": 537.86, "HSE06": 537.89, "PBEsol": 537.76}, "shifts": [{"from": "the substrate's own line", "eV": {"r²SCAN": 3.52, "HSE06": 3.54, "PBEsol": 3.25}, "initial-state_part_in_r²SCAN_eV": 1.62, "final-state_part_in_r²SCAN_eV": 1.9}, {"from": "free H2O's O bonded to 2 H", "eV": {"r²SCAN": -2.04, "HSE06": -2.01, "PBEsol": -2.14}, "initial-state_part_in_r²SCAN_eV": 0.36, "final-state_part_in_r²SCAN_eV": -2.4}], "in_r²SCAN": {"bader_charge_without_and_with_the_hole_e": [-1.3, -0.82], "species'_gain_of_bader_electrons_with_the_hole": 0.22, "correction_for_the_hole's_images_already_included_eV": 2.63}}, {"line": "Hf 4f7/2", "atom": "Hf2", "which_is": "surface Hf bonded to 6 O, and to O of the species", "atoms_like_it_with_itself": 1, "bond_lengths_ang": {"O": [2.03, 2.07, 2.08, 2.13, 2.2, 2.38], "species O": [2.33]}, "height_over_the_clean_face's_outermost_heavy_atom_ang": -3.0, "binding_energy_eV": {"r²SCAN": 20.9, "HSE06": 20.9, "PBEsol": 20.53}, "shifts": [{"from": "the substrate's own line", "eV": {"r²SCAN": 0.38, "HSE06": 0.4, "PBEsol": 0.34}, "initial-state_part_in_r²SCAN_eV": 0.2, "final-state_part_in_r²SCAN_eV": 0.18}], "in_r²SCAN": {"bader_charge_without_and_with_the_hole_e": [2.66, 2.81], "correction_for_the_hole's_images_already_included_eV": 2.38}}], "agreement_of_the_functionals": {"shifts_whose_sign_they_agree_on": 3, "shifts_whose_sign_they_disagree_on": 0, "their_mean_span": "0.16 eV, or 8% of the shifts' mean size"}, "clean_face's_top_atoms'_binding_energies_in_r²SCAN_eV": ["O bonded to H and 2 Hf, 2.6 Å deep: 535.39", "O bonded to H and 2 Hf, 1.3 Å deep: 536.52", "Hf bonded to 6 O, 3.3 Å deep: 20.79", "O bonded to H and Hf, 1.5 Å deep: 535.20", "Hf bonded to 7 O, 3.3 Å deep: 20.74", "O bonded to 3 Hf, 3.4 Å deep: 534.43", "O bonded to 4 Hf, 3.5 Å deep: 533.94", "O bonded to 4 Hf, 3.2 Å deep: 534.44"], "structure": {"about": "In Å, with z along the outward normal. The atoms with lines are numbered, and the rest of the species and the slab's nearest atoms follow.", "cell_ang": [[11.045, 0.0, 0.0], [-0.301, 10.819, 0.0], [0.0, 0.0, 24.0]], "atoms": ["O1 0.00 0.00 0.00", "Hf2 -0.40 1.16 -1.98", "H -0.88 -0.08 0.45", "H 0.16 -0.87 -0.39", "O -2.53 -0.12 0.89", "O -1.42 2.34 -0.68", "O 1.66 1.26 -1.88", "O -1.01 1.27 -3.97", "O -2.02 -0.19 -1.72", "O 0.16 3.19 -2.62", "O 0.49 -0.95 -2.60", "H -1.97 1.84 -0.05", "H -2.80 -0.04 1.80", "H -2.08 -0.61 -2.65", "H -2.19 -2.64 0.91", "Hf -3.61 -0.93 -0.72", "O -2.74 -2.78 0.14", "Hf -0.41 3.08 -4.70", "Hf 2.40 -0.44 -2.88", "Hf 2.36 3.01 -2.72", "H -1.66 4.14 -0.57", "O -2.03 -1.35 -3.88"]}, "run_times": ["the ground state of a slab in VASP, in PBEsol and then r²SCAN and then HSE06, with its answer to a field (108 atoms): 1,731 s on 16 vCPUs (AMD EPYC).", "a core hole of a slab in VASP, in PBEsol and then r²SCAN and then HSE06, 2 runs (108 atoms): 1,126 to 1,357 s each on 16 vCPUs (AMD EPYC)."]}